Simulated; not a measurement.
{"formula": "TiNi12Ge3", "space_group": "P4/mmm", "property": "optical response and colour of a metal", "method": {"name": "r²SCAN", "program": "dft", "known_error": "In our tests on 21 metals, its reflectance near 633 nm missed the measured one by 4 percentage points in the median, but by 19 to 28 in copper, TiN and AuAl₂, and in an earlier test by 38 in VN."}, "notes": ["The spectrum is that of independent particles, without local fields or spin–orbit coupling. The free electrons' damping isn't calculated, but taken as 0.1 eV. The transitions between bands are smeared by 0.1 eV, and their lifetimes, which would smooth peaks and dips, are left out.", "A reflectance is a flat surface's at normal incidence, and the colour is that of its mirror reflection in daylight. They and ε are means over polarisations. The film is free-standing and has that mean ε, and the sunlight is AM1.5G. The sphere is far smaller than the wavelength, and a value for a range is a mean over photon energy.", "The lowest plasmon is taken as the first energy at which ε₁ rises through zero with an ε₂ under 2, or under 5 if that zero is sharp. The strongest peak of energy loss can lie far higher. Over 8 eV ε₁ often grazes zero, so the plasmon can be many eV wide, and another zero could have counted. Its energy hasn't been tested against measurement."], "values": {"unscreened_plasma_energy_of_free_electrons_eV": 1.82, "least_unscreened_plasma_energy_over_polarisations_eV": 1.54, "polarisation_of_plasmon_and_onset": "across c", "lowest_plasmon_eV": 17.6, "interband_onset_eV": null, "reflectance_percent": {"450 nm": 59, "550 nm": 63, "633 nm": 69, "650 nm": 69}, "permittivity_at_633_nm": {"ε1": -13, "ε2": 30}, "interband_ε2": {"0.5 eV": 41, "0.75 eV": 63, "1 eV": 56, "1.25 eV": 63, "1.5 eV": 60, "2 eV": 28, "3 eV": 13, "5 eV": 8.8}, "plasmonic_quality_−ε1/ε2_at_633_nm": 0.45, "colour_CIELAB": {"L*": 84, "a*": 2, "b*": 5, "C*": 6}, "sunlight_absorbed_by_an_opaque_piece_percent": 35, "daylight_through_a_10_nm_film_percent": 18, "width_of_hyperbolic_range_eV": 0.0, "absorption_of_a_small_sphere_in_water_um2_per_um3": {"400 to 700 nm": 14, "700 to 1350 nm": 2.4}, "mean_interband_ε2_from_800_to_2500_nm": 59}, "structure": {"cell": {"a": 3.547, "c": 14.132}, "sites": [["Ti", "1a", 0, 0, 0], ["Ni", "1c", 0.5, 0.5, 0], ["Ni", "1d", 0.5, 0.5, 0.5], ["Ni", "2h", 0.5, 0.5, 0.2517], ["Ni", "4i", 0, 0.5, 0.1266], ["Ni", "4i", 0, 0.5, 0.3754], ["Ge", "1b", 0, 0, 0.5], ["Ge", "2g", 0, 0, 0.2512]], "relaxed_in": "r²SCAN", "starting_structure": "a calculated one from the Alexandria database"}, "ground_state": {"method": "r²SCAN", "program": "dft", "energy_above_hull_meV_per_atom": 2, "magnetic_order": "none"}, "notes_on_the_results": {"notes": ["The free electrons' plasma energy is 1.82 eV (2.0 across c and 1.5 along c). The plasmon is given for light polarised across c, where the crystal conducts best. That polarisation's ε₁ first rises through zero at 0.20 eV, but with an ε₂ of 62 that is too damped to count as a plasmon. The lowest zero that is sharp, or has little loss, is the plasmon at 17.60 eV.", "Up to 8 eV, the mean ε₂ of the transitions between bands has a local peak of 66 at 1.4 eV. For light polarised across c, the ε₂ of the transitions between bands is already over 1 at 0.3 eV, the lowest energy that is looked at, so no onset is given. A clear window, in which it stays under 1 just above the plasmon, is looked for only where the plasmon lies under 5 eV.", "The absorption of a small sphere of it in water has no strong, clear peak between 0.5 and 5 eV, but rises to 57 μm² per μm³ by 5 eV. The sphere's plasmon needs ε₁ near −3.5 and a small ε₂."]}, "run_times": {"this_property": ["r²SCAN single point with independent-particle optics (16 atoms, 324 k-points, 162-point k-mesh for the optics, 262 bands, k·p interpolation between the k-points): 5.8 min on 4 vCPUs (Intel Xeon)."]}}